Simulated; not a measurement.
{"property": "core-level binding energies and their shifts (XPS)", "surface": "bare monoclinic ZrO₂(-111)", "species": "HCOOH (formic acid), adsorbed whole. 2 of its O are each bonded to 1 Zr of the surface; its C is bonded to 1 O of the surface.", "structure_from": "r²SCAN+rVV10 in our DFT code relaxed it, after a search with a learned potential. It's the lowest structure found in which the adsorbate stays whole, but the search also met a lower product of a reaction. In that functional it lies at -1.54 eV from the clean slab and the free adsorbate.", "series": ["Core levels after adsorption of the carboxylic acids, RCOOH, on bare monoclinic ZrO₂(-111), changing the group R", "Core levels after adsorption of HCOOH on bare oxides, changing the oxide", "Core levels after adsorption of HCOOH on monoclinic ZrO₂(-111), changing how the surface is ended"], "slab": "The slab was cut from the bulk crystal, with 3 trilayers, of which the lowest is held. Its back is bare and relaxed. Here its cell has 74 O, 36 Zr, C and 2 H in all, on 1.33 nm², which makes 0.75 of the added species per nm².", "definition": "A binding energy is the energy that takes one electron out of that atom's core shell, with the other electrons relaxed and the nuclei held, as in the main line of an X-ray photoelectron spectrum (XPS). It counts from the clean face's vacuum level, with the substrate's own lines held where they are on the clean face, as spectra are aligned in practice. A measured spectrum counts from the sample's Fermi level, and so lies several eV lower, so it's the distances between the lines here, the substrate's included, that compare with one. A shift is this line less the other, so that a positive one is a higher binding energy. Its initial-state part is the change in the depth of the shell's Kohn–Sham level without a hole, and its final-state part is the rest, which is negative where the hole is better screened. Satellites, multiplets and vibrations are left out.", "method": "Plane-wave PAW DFT in VASP 6.6.1, in r²SCAN, HSE06 and PBEsol, all on that one structure, with a cutoff of 450 eV, real-space projectors, Gaussian smearing of 0.05 eV, the Γ point, and the Coulomb kernel cut off across the vacuum. The PAW files are O, Zr_sv, C and H. Each energy is the difference of two self-consistent total energies, with and without the hole (ΔSCF). The hole is spherical and has no spin, and the rest of the core is frozen. The runs have no spin. The electron leaves the slab. Our own classical correction turns the thin slab, with a hole in every cell, into a thick solid with one hole. It treats the hole as a charge in a layered dielectric (after Komsa and Pasquarello, Phys. Rev. Lett. 110, 095505, 2013), whose permittivity is the slab's own answer to a field in r²SCAN. With a hole the bands' fillings are held, with few or no empty bands, so VASP's warnings of too few bands and of their order are expected. The energy is minimised until a step gains under 3 meV, or for at most 16 steps (twice, if those still gain over 30), in PBEsol from the ground state's orbitals, and then in each other functional from the last one's. That aims at the state which grows out of the ground state, though where the hole pulls an empty level down, electrons can drift into it. Charges are Bader's, from critic2, and count the hole's own. They're only a rough guide to a shift, since a hole makes its atom's basin swell, and the border between two atoms of one element moves easily. So a species' gain of Bader electrons overstates what the hole draws from the slab, most of all where its atom is bonded to the surface. A bond here is a distance within about 0.4 Å of the sum of two covalent radii.", "scale": "The calculation gives only differences, so each functional is made to match one measured line of each element, which no shift depends on: O 1s at 539.9 eV in H2O gas (as given by Ozaki et al., 2016); C 1s at 290.84 eV in CH4 gas (as given by Wang and Chong, 2025); Zr 3d5/2 at 178.8 eV from the Fermi level in zirconium (as given by the X-Ray Data Booklet), with HSE06 made to match r²SCAN on ZrCl4 gas instead. ", "known_errors": "Our lab check was on OH, water and small molecules on oxides, half of them on TiO₂. r²SCAN missed 14 measured shifts between two lines of one element in one sample by 0.30 eV on average, or 11% of their mean size (HSE06 by 0.31 eV and PBEsol by 0.29 eV), and by 1.1 at most, and had the right sign in 14 of the 14 of 0.2 eV or more. It missed 4 distances between lines of unlike elements by 0.34 eV on average, or 0.16% (HSE06 by 0.26 eV and PBEsol by 0.53 eV), and by 0.5 at most. That met our own marks. It had no case like this one, with such a species on this sort of substrate, so these values' errors may be larger. A transition metal's own line in a compound is less sure: r²SCAN missed 6 measured shifts of Ti, Cr, Fe and Co between gases by 0.45 eV on average, or 18% (HSE06 by 0.30 eV). The scale of Zr is set in a metallic crystal, and carries over to other materials less well. On such scales r²SCAN's binding energies of gases were off from measurements by -0.1 to +0.1 eV for Sn, -1.2 to -0.3 eV for Ti, -1.1 to -0.3 eV for Cr, +0.3 to +0.4 eV for Fe and +0.2 to +0.9 eV for Co (at most 0.3%), and no other element was tested. A distance between such a line and another element's has that error too, and shifts between like compounds should be surer. On the molecules by which we chose the PAW files, r²SCAN's shifts differed on average from those of all-electron PySCF, whose whole core relaxes, by 0.03 eV for O (2%; 8 molecules; 0.05 eV in the final-state part alone), 0.05 eV for C (1%; 10 molecules; 0.03 eV in the final-state part alone) and 0.05 eV for Zr (2%; 4 molecules; 0.05 eV in the final-state part alone). In tests on a few insulators and semiconductors, a line moved by 0.03 eV on average and 0.16 at most with the holes twice as far apart, at the same coverage (21 holes, in PBEsol); by 0.03 eV on average and 0.10 at most with a thicker slab (9 holes, in PBEsol); by 0.01 eV on average and 0.08 at most with a finer k-mesh (15 holes, in PBEsol); by 0.03 eV on average and 0.13 at most with a cutoff of 600 eV and exact projectors (9 holes, in r²SCAN). Between our thin slabs of one compound, the distance of the substrate's own lines from each other varies by up to about 0.4 eV (0.7 in SrTiO₃). No shift of a surface species from a free molecule was checked against measurements, and such a one also has the error of the face's vacuum level. The lines are for this coverage, and include the field of the species in the other cells. In three PBEsol tests outside metals, a quarter of the coverage moved a line by 0.14 to 0.37 eV, or 14 to 27% of the species' change to the vacuum level. A line also depends on its structure: bonds 0.02 Å shorter moved one molecule's Hf 4f by 0.22 eV.", "substrate": {"about": "Its own lines are of a hole on one atom near the clean slab's middle, which is only 4 Å under its outermost atoms, moved by their initial-state shifts to the mean of that element's atoms there.", "binding_energy_eV": {"Zr 3d5/2": {"r²SCAN": 186.73, "HSE06": 186.76, "PBEsol": 186.43}, "O 1s": {"r²SCAN": 535.15, "HSE06": 535.18, "PBEsol": 535.34}}, "standard_deviation_of_those_atoms'_levels_in_r²SCAN_eV": {"Zr": 0.09, "O": 0.29}, "electronic_permittivity_in_the_slab's_middle_in_r²SCAN": 4.9, "change_of_the_vacuum_level_from_the_clean_face's_in_r²SCAN_eV": -0.11}, "lines": [{"line": "O 1s", "atom": "O1", "which_is": "O in HCOOH, bonded to C, and to Zr of the surface", "atoms_like_it_with_itself": 1, "bond_lengths_ang": {"C": [1.33], "surface Zr": [2.09]}, "height_over_the_clean_face's_outermost_heavy_atom_ang": 0.8, "binding_energy_eV": {"r²SCAN": 536.43, "HSE06": 536.42, "PBEsol": 536.52}, "shifts": [{"from": "the substrate's own line", "eV": {"r²SCAN": 1.28, "HSE06": 1.24, "PBEsol": 1.18}, "initial-state_part_in_r²SCAN_eV": 0.11, "final-state_part_in_r²SCAN_eV": 1.17}, {"from": "free HCOOH's O bonded to C", "eV": {"PBEsol": -2.44}, "initial-state_part_in_r²SCAN_eV": -0.18, "final-state_part_in_r²SCAN_eV": -2.27}], "in_r²SCAN": {"bader_charge_without_and_with_the_hole_e": [-1.26, -0.72], "species'_gain_of_bader_electrons_with_the_hole": 0.34, "correction_for_the_hole's_images_already_included_eV": 2.35}}, {"line": "C 1s", "atom": "C2", "which_is": "C in HCOOH, bonded to H and 2 O, and to O of the surface", "atoms_like_it_with_itself": 1, "bond_lengths_ang": {"H": [1.1], "O": [1.33, 1.48], "surface O": [1.41]}, "height_over_the_clean_face's_outermost_heavy_atom_ang": 0.9, "binding_energy_eV": {"r²SCAN": 294.45, "HSE06": 294.62, "PBEsol": 294.33}, "shifts": [{"from": "free HCOOH's C bonded to H and 2 O", "eV": {"r²SCAN": -1.27, "HSE06": -1.29, "PBEsol": -1.26}, "initial-state_part_in_r²SCAN_eV": 1.01, "final-state_part_in_r²SCAN_eV": -2.28}], "in_r²SCAN": {"bader_charge_without_and_with_the_hole_e": [1.61, 0.45], "species'_gain_of_bader_electrons_with_the_hole": 0.72, "correction_for_the_hole's_images_already_included_eV": 2.39}}, {"line": "O 1s", "atom": "O3", "which_is": "O in HCOOH, bonded to H and C, and to Zr of the surface", "atoms_like_it_with_itself": 1, "bond_lengths_ang": {"H": [0.97], "C": [1.48], "surface Zr": [2.29]}, "height_over_the_clean_face's_outermost_heavy_atom_ang": 1.2, "binding_energy_eV": {"r²SCAN": 538.5, "HSE06": 538.55, "PBEsol": 538.53}, "shifts": [{"from": "the substrate's own line", "eV": {"r²SCAN": 3.36, "HSE06": 3.37, "PBEsol": 3.19}, "initial-state_part_in_r²SCAN_eV": 1.78, "final-state_part_in_r²SCAN_eV": 1.58}, {"from": "free HCOOH's O bonded to H and C", "eV": {"r²SCAN": -2.25, "HSE06": -2.2, "PBEsol": -2.24}, "initial-state_part_in_r²SCAN_eV": -0.13, "final-state_part_in_r²SCAN_eV": -2.12}], "in_r²SCAN": {"bader_charge_without_and_with_the_hole_e": [-1.19, -0.74], "species'_gain_of_bader_electrons_with_the_hole": 0.29, "correction_for_the_hole's_images_already_included_eV": 2.43}}, {"line": "Zr 3d5/2", "atom": "Zr4", "which_is": "surface Zr bonded to 6 O, and to O of the species", "atoms_like_it_with_itself": 2, "bond_lengths_ang": {"O": [1.99, 2.04, 2.05, 2.27, 2.28, 2.5], "species O": [2.29]}, "height_over_the_clean_face's_outermost_heavy_atom_ang": -0.8, "binding_energy_eV": {"r²SCAN": 186.65, "HSE06": 186.68, "PBEsol": 186.35}, "shifts": [{"from": "the substrate's own line", "eV": {"r²SCAN": -0.08, "HSE06": -0.08, "PBEsol": -0.07}, "initial-state_part_in_r²SCAN_eV": -0.26, "final-state_part_in_r²SCAN_eV": 0.18}], "in_r²SCAN": {"bader_charge_without_and_with_the_hole_e": [2.64, 2.7], "range_of_the_like_atoms'_initial-state_shifts_from_this_one_eV": [0.0, 0.13], "correction_for_the_hole's_images_already_included_eV": 2.16}}, {"line": "O 1s", "atom": "O5", "which_is": "surface O bonded to 3 Zr, and to C of the species", "atoms_like_it_with_itself": 1, "bond_lengths_ang": {"Zr": [2.23, 2.47, 2.5], "species C": [1.41]}, "height_over_the_clean_face's_outermost_heavy_atom_ang": -0.3, "binding_energy_eV": {"r²SCAN": 536.78, "HSE06": 536.82, "PBEsol": 536.89}, "shifts": [{"from": "the substrate's own line", "eV": {"r²SCAN": 1.63, "HSE06": 1.65, "PBEsol": 1.55}, "initial-state_part_in_r²SCAN_eV": 0.81, "final-state_part_in_r²SCAN_eV": 0.82}], "in_r²SCAN": {"bader_charge_without_and_with_the_hole_e": [-1.3, -0.77], "correction_for_the_hole's_images_already_included_eV": 2.26}}], "agreement_of_the_functionals": {"shifts_whose_sign_they_agree_on": 6, "shifts_whose_sign_they_disagree_on": 0, "other_shifts_within_0.1_eV_of_zero_in_one_or_more": 1, "their_mean_span": "0.07 eV, or 4% of the shifts' mean size"}, "clean_face's_top_atoms'_binding_energies_in_r²SCAN_eV": ["O bonded to 2 Zr, 0.0 Å deep: 534.21", "Zr bonded to 6 O, 1.4 Å deep: 186.75", "O bonded to 3 Zr, 0.4 Å deep: 534.88", "Zr bonded to 7 O, 1.4 Å deep: 186.50", "O bonded to 4 Zr, 2.1 Å deep: 535.05", "O bonded to 3 Zr, 0.9 Å deep: 534.73", "O bonded to 3 Zr, 2.5 Å deep: 534.99"], "structure": {"about": "In Å, with z along the outward normal. The atoms with lines are numbered, and the rest of the species and the slab's nearest atoms follow.", "cell_ang": [[11.97, 0.0, 0.0], [-4.981, 11.115, 0.0], [0.0, 0.0, 21.0]], "atoms": ["O1 0.00 0.00 0.00", "C2 1.31 -0.21 0.15", "O3 1.97 1.09 0.41", "Zr4 2.99 1.55 -1.59", "O5 1.89 -0.63 -1.07", "H 1.27 1.70 0.68", "H 1.58 -0.87 0.98", "O 4.54 0.63 -0.76", "O 4.22 3.17 -1.72", "O 3.80 0.59 -3.21", "Zr -0.29 -0.04 -2.07", "Zr 2.35 -2.64 -1.93", "O 1.78 3.43 -1.21", "O 1.05 1.45 -2.78", "O 0.30 -2.01 -2.66", "O 4.35 -1.99 -1.83", "O -2.22 -0.59 -1.90", "O -1.41 1.78 -2.03", "Zr 5.52 -0.28 -2.19", "Zr 2.96 4.94 -1.93", "O 1.11 -4.12 -1.20"]}, "run_times": ["the ground state of a slab in VASP, in PBEsol and then r²SCAN and then HSE06, with its answer to a field (113 atoms): 3,330 s on 16 vCPUs (AMD EPYC).", "a core hole of a slab in VASP, in PBEsol and then r²SCAN and then HSE06, 5 runs (113 atoms): 1,265 to 2,212 s each on 16 vCPUs (AMD EPYC, Intel Xeon)."]}